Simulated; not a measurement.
{"formula": "PaCu4Si3", "space_group": "P4/mmm", "property": "orbital make-up of the electronic states", "method": {"name": "r²SCAN, with Löwdin's projections of the states", "program": "our DFT code", "known_error": "In our tests on 61 crystals, our DFT code and VASP agreed within 0.05 eV on a centre and 1 point on a share nine times in ten, but another choice of orbitals often changes a share by 10 to 60% of itself, and typically moves a centre by 0.1 eV, or by 0.3 for an early metal's d and 0.7 for a metal's p."}, "notes": ["Our DFT code projects the states on free atoms' orbitals, made orthogonal by Löwdin's method, and our own script averages over energy, so counts and shares are approximate.", "A shell's centre is the mean energy of the middle 80% of its filled states, over all its element's atoms, and its marks are the means around their 10% and 90% points. Its count includes its share of the bonds, so a formally empty shell has one too.", "Energies are from the Fermi level, and states are counted down to −12 eV, or −17 for Pa 6d and Si 3p. A shell may have gaps between its marks, so its centre is a mean and needn't be a level. Weight in a distant band can pull a mark far out, and the centre too.", "In reality the 5f states of Pa are much changed by spin–orbit coupling and by correlation, which are left out, so their figures are only a rough guide.", "Densities of states are of both spins, and are converged to about 5%, except beside narrow peaks and in dips. Those at the Fermi level are averaged over about 0.1 eV, so beside a steep edge they take in its tail.", "The rest of the states lies in shells that aren't named, such as most elements' outer s, or in no orbital, as between the atoms. Most metals' empty p shells aren't projected on, so their neighbours' counts and shares take in part of that weight.", "The d shell of Pa is wide enough to take in part of the neighbours' states, so its weight in the filled states and at the Fermi level can be too high.", "The remaining notes are on the crystal's structure and ground state.", "Few compounds of Pa have been made, so a missing competing phase is likelier than usual.", "DFT can miss strong correlation in the 5f bands of protactinium, so the real states at the Fermi level may be quite different."], "values": {"filled_shells": {"Pa 6d": {"electrons_per_atom": 3.4, "centre_eV": -3.45, "lower_mark_eV": -8.9, "upper_mark_eV": -0.8}, "Pa 5f": {"electrons_per_atom": 1.7, "centre_eV": -1.18, "lower_mark_eV": -4.5, "upper_mark_eV": -0.1}, "Cu 3d": {"electrons_per_atom": 9.7, "centre_eV": -3.75, "lower_mark_eV": -4.9, "upper_mark_eV": -2.5}, "Si 3p": {"electrons_per_atom": 3.1, "centre_eV": -3.78, "lower_mark_eV": -6.7, "upper_mark_eV": -0.9}}, "states_at_the_fermi_level_per_eV_per_atom": 0.48, "mean_states_per_eV_per_atom_in_ranges_from_the_fermi_level": {"−1.5 to 0 eV": 0.48, "−0.3 to 0 eV": 0.42, "0 to 0.3 eV": 0.46, "0 to 1.5 eV": 1.11}, "shares_at_the_fermi_level_percent": {"Pa 5f": 55, "Si 3p": 19, "Cu 3d": 11, "Pa 6d": 7, "the rest": 8}, "states_at_the_fermi_level_per_eV_per_atom_of_its_element": {"Pa 6d": 0.28, "Pa 5f": 2.12, "Cu 3d": 0.11, "Si 3p": 0.24}}, "structure": {"cell": {"a": 3.981, "c": 7.49}, "sites": [["Pa", "1a", 0, 0, 0], ["Cu", "4i", 0, 0.5, 0.3261], ["Si", "1b", 0, 0, 0.5], ["Si", "2h", 0.5, 0.5, 0.1532]], "relaxed_in": "r²SCAN", "starting_structure": "a calculated one from the Alexandria database"}, "ground_state": {"method": "r²SCAN", "program": "our DFT code", "energy_above_hull_meV_per_atom": 0, "magnetic_order": "none"}, "notes_on_the_results": {"notes": ["Within 1.5 eV of the Fermi level the density of states, per eV and atom and averaged over about 0.1 eV, is highest (1.87) at +1.10 eV. It stays above half of that from +0.43 to +1.33 eV. Within 1.5 eV of the Fermi level it is lowest (0.40) at −0.45 eV."]}, "run_times": {"this_property": ["Our DFT code, r²SCAN single point with density of states (8 atoms, 405 k-points, 2,601-point k-mesh for the density of states): 15 s on 16 vCPUs (Intel Xeon)."]}}